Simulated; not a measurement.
{"formula": "Sr3Mn2NbO9", "space_group": "P-3m1", "property": "dielectric response", "method": {"name": "r²SCAN+U (U = 1.7 eV on Mn) finite displacements for the vibrations and the Born charges, by forces and Berry phases, and HSE06 perturbation theory for the electronic permittivity, at 0 K, in its magnetic order and averaged over that order's domains", "program": "dft", "known_error": "In our tests of this method on magnetic insulators in which HSE06 gave a value, most of them with a U, the electronic permittivity was typically 5% from the measured one (12 crystals, whose mean errors reached 10%), and the static one typically 7% (15, many measured at room temperature, whose mean errors reached 21%)."}, "notes": ["Perturbation theory here doesn't take r²SCAN with spin, so the electronic permittivity is HSE06's, on the same structure.", "The indices and the reflectance, at normal incidence, hold well below the gap and above the vibrations, and the polarisability is by Clausius and Mossotti's relation. A single permittivity is a mean over directions, and the single index and the reflectance follow from the mean electronic permittivity. The principal indices are listed lowest first, and the birefringence is their spread.", "Tensors have x along a and y in the plane of a and b, and a Born tensor is that of the atom at its site's listed position, with a row for each direction of the field. An element's sites are numbered in the structure's order.", "The listed frequencies are harmonic, at Γ and transverse, with each degenerate set given once. Stability away from Γ wasn't calculated.", "The remaining notes are on the crystal's structure and ground state.", "In our tests on oxides, the gap in r²SCAN with a U missed measured ones by 0.5 eV on average, and was about as often too wide as too narrow.", "r²SCAN+U can choose the wrong magnetic order, or give one to a crystal that really has none."], "caution": "Some of these results are doubtful; see the notes after them.", "values": {"static_permittivity": 33.4, "electronic_permittivity": 7.8, "ionic_permittivity": 25.6, "refractive_index": 2.79, "principal_refractive_indices": [2.76, 2.809, 2.809], "birefringence": 0.05, "reflectance_below_the_gap": 0.223, "electronic_polarisability_Å3_per_formula_unit": 29.7, "static_permittivity_tensor": [[31.8, 0, 0], [0, 31.8, 0], [0, 0, 36.6]], "electronic_permittivity_tensor": [[7.89, 0, 0], [0, 7.89, 0], [0, 0, 7.62]], "born_charges_e": [{"site": "Sr1", "mean": 2.47, "tensor": [[2.51, 0, 0], [0, 2.51, 0], [0, 0, 2.38]]}, {"site": "Sr2", "mean": 2.58, "tensor": [[2.56, 0, 0], [0, 2.56, 0], [0, 0, 2.61]]}, {"site": "Mn", "mean": 4.19, "tensor": [[4.4, 0, 0], [0, 4.4, 0], [0, 0, 3.79]]}, {"site": "Nb", "mean": 8.99, "tensor": [[8.36, 0, 0], [0, 8.36, 0], [0, 0, 10.24]]}, {"site": "O1", "mean": -1.51, "tensor": [[-1.6, 0, 0], [0, -2.24, -0.45], [0, 1.29, -0.69]]}, {"site": "O2", "mean": -3.41, "tensor": [[-3.88, 1.23, -1.87], [1.23, -2.46, 1.08], [-2.44, 1.41, -3.89]]}], "infrared_active_frequencies_cm-1": [119, 121, 135, 146, 151, 273, 294, 295, 314, 336, 391, 425, 442, 485, 567, 577], "permittivity_that_each_adds": [0.28, 0.04, 3.71, 3.56, 2.34, 0.02, 6.16, 1.27, 2.83, 1.53, 0.0, 0.77, 0.02, 0.06, 1.81, 1.17], "other_optical_frequencies_cm-1": [118, 122, 125, 141, 141, 269, 340, 358, 417, 453, 593, 843], "highest_polar_longitudinal_frequency_cm-1": 789}, "structure": {"cell": {"a": 5.526, "c": 6.791}, "sites": [["Sr", "1a", 0, 0, 0], ["Sr", "2d", "1/3", "2/3", 0.3204], ["Mn", "2d", "1/3", "2/3", 0.8411], ["Nb", "1b", 0, 0, 0.5], ["O", "3e", 0.5, 0, 0], ["O", "6i", 0.1678, 0.8322, 0.6684]], "relaxed_in": "r²SCAN+U (U = 1.7 eV on Mn)", "starting_structure": "a calculated one from the Alexandria database"}, "ground_state": {"method": "r²SCAN+U", "program": "dft", "energy_above_hull_meV_per_atom": 0, "magnetic_order": "antiferromagnetic"}, "notes_on_the_results": {"notes": ["Of the 25.6 that the ions add to the mean permittivity, 6.16 comes from the vibration at 294 cm⁻¹ (kinetic energy 48% Nb and 46% O), 3.71 from that at 135 cm⁻¹ (57% O and 35% Sr) and 3.56 from that at 146 cm⁻¹ (57% Sr, 27% O and 11% Mn). The lowest vibration that adds 0.1 or more is at 119 cm⁻¹ (85% Sr), and adds 0.28. The polar vibrations' mean frequency, weighted by what each adds and taken over inverse squares, is 200 cm⁻¹.", "The lowest optical vibration's kinetic energy is 51% Sr and 44% O, and the highest one's 98% O.", "Where the gap without exact exchange is narrow or closed, as it is here, HSE06's electronic permittivity can be far off.", "Whether it has a gap depends on its magnetic state, since it is a metal in at least one other that was tried.", "The structure's symmetry forbids piezoelectricity.", "For comparison, the crystal was relaxed again and calculated wholly in PBEsol, with a U of 3.9 eV on Mn. Its volume there is 0.9% smaller. Its gap on the k-mesh is then 0.74 eV. That gives a mean electronic permittivity of 9.58 and a static one of 36.6, with the lowest vibration at 98 cm⁻¹. That relaxation, and any run in PBEsol with phonons or Berry phases, count in this record's times, but not in its values.", "The remaining notes are on the crystal's structure and ground state.", "In its magnetic order, a distortion strains the crystal by up to 2.5% and shifts atoms by up to 0.06 Å, which is averaged out in the structure that is given."]}, "run_times": {"this_property": ["r²SCAN+U finite-difference Γ-point phonons with their ground state (30 atoms, 120 k-points, spin-polarised): 21 min on 16 vCPUs (AMD EPYC).", "r²SCAN+U single point with Berry-phase polarisation, 28 runs (30 atoms, 168 k-points, spin-polarised): 27 s to 2.0 min each on 16 vCPUs (AMD EPYC), summing to 40 min.", "HSE06 single point (30 atoms, 24 k-points, spin-polarised): 55 s on 16 vCPUs (AMD EPYC).", "HSE06 DFPT permittivity and Born charges with their ground state (30 atoms, 24 k-points, further k-points of its own for the field's response, spin-polarised): 57 min on 32 vCPUs (AMD EPYC).", "PBEsol+U single point (30 atoms, 32 k-points, spin-polarised): 23 s on 4 vCPUs (AMD EPYC).", "PBEsol+U single point, 2 runs (30 atoms, spin-polarised): 17 s (120 k-points) and 20 s (128 k-points) on 16 vCPUs (AMD EPYC).", "PBEsol+U relaxation (30 atoms, 60 k-points, spin-polarised, 6 steps): 32 s on 16 vCPUs (AMD EPYC).", "PBEsol+U single point with band energies, 2 runs (30 atoms, 120 k-points, spin-polarised): 42 s (bands at 72 k-points) and 61 s (bands at 135 k-points) on 16 vCPUs (AMD EPYC).", "PBEsol+U DFPT Γ-point phonons, permittivity and Born charges with their ground state (30 atoms, 120 k-points, 120-point k-mesh for the density and further k-points of its own for the field's response, spin-polarised): 19 min on 16 vCPUs (AMD EPYC).", "Together these used 53 vCPU-hours."]}}